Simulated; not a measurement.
{"material": "amorphous SiO₂/largely crystalline HfO₂ with an oxide layer of 75% Nd and 25% In", "family": "dipole layers between amorphous silica and largely crystalline hafnia", "design": {"dopant": "In", "codopant": "Nd", "share": 75}, "added_cations_1e14_per_cm2": {"In": 1.81, "Nd": 5.44}, "method": "Learned potentials made this structure. NEP89 quenched the two films, and PET-MAD relaxed them, and then, with every mass set to 25 u, melted the middle of the stack at 5000 K, held it at 3200 K for 4.5 ps, cooled it to 1400 K in 9 ps and then to 100 K, and relaxed it. r²SCAN in our DFT code at 500 eV (PAW, Γ point, dipole correction) then relaxed it for up to 12 steps, towards 0.12 eV/Å. Atoms tagged 0 stayed where the potentials put them, and those tagged 2 moved as one body. The undoped stacks' and crystalline oxides' values were calculated beforehand in our DFT code, with the same PAW files. A threshold shift is the vacuum step of a blank, which is the same stack with a layer of HfO₂, less this stack's. The learned potential is poor for open 4f shells, so it melted La in place of Nd, and only the DFT relaxation tells the two apart. There Nd is trivalent, with its 4f electrons held in the core, so their levels are left out of the gap.", "check_against_measurements": "This method missed its check: for six elements, differences between mean shifts were 0.32 V off, where 0.25 was allowed and predicting no change gives 0.44. That supports a large change's direction, and not its size. The other quantities are unchecked. No measured shift was compared for In. No measured shift was compared for Nd.", "limits": "There is no silicon channel, gate metal or fixed charge, and the layer was put at the interface by hand. The potentials have no explicit long-range electrostatics. PET-MAD's energies favour large dipoles more than r²SCAN's do, so it probably exaggerates differences between layers. The slab's free faces can set its gap. The melt's height is fixed by an assumed volume for each oxide, which the added thickness mostly repeats.", "note": "This is one small glass. Its step scatters from glass to glass by 0.6 to 1.2 V, depending on the layer, so only the mean of many is a prediction. A state's shares are as our DFT code divides it among the atoms, and another division would give other shares.", "caution": "Some of these results are doubtful; see the notes after them.", "zero_of_the_shifts": "The blank only adds HfO₂ to HfO₂, which should shift nothing, yet its vacuum step lies 0.26 ± 0.05 V from that of the stack with no layer, for an unknown cause. So the zero of these shifts is unsure by about that much, and those from the blank were mostly more negative than the measured ones.", "threshold_shift_of_all_cells_V": {"mean": -0.506, "standard_error": 0.07, "cells": 128, "mean_from_the_stack_with_no_layer": -0.242}, "r2SCAN": {"vacuum_step_hafnia_less_silica_eV": -0.925, "slab_gap_eV": 3.801, "highest_filled_state_shares": {"O": 0.96, "Si": 0.0, "Hf": 0.03, "Nd": 0.0, "In": 0.0}, "lowest_empty_state_shares": {"O": 0.58, "Si": 0.09, "Hf": 0.02, "Nd": 0.04, "In": 0.27}, "threshold_shift_V": -0.102, "largest_force_left_eV_per_angstrom": 0.295, "dopants": {"In": {"effective_coordination_number": 4.13, "oxygen_bond_angstrom": 2.086, "share_of_its_oxygens_on_Si": 0.56, "share_of_its_oxygens_on_Hf": 0.33}, "Nd": {"effective_coordination_number": 5.52, "oxygen_bond_angstrom": 2.4, "share_of_its_oxygens_on_Si": 0.47, "share_of_its_oxygens_on_Hf": 0.59}}, "Si_O_Si_bridges": 41, "oxygens_on_one_Si": 14, "O_O_bonds": 0}, "structure_from_the_learned_potentials": {"cell_angstrom": [10.5, 10.5, 29.0], "elements": "O Si O Si O O O O O O Si O Si O O O O Si O Si O O O Si O O Si O O O O Si Si Si O O Si O Si O O O O O O O Si Si Si O Si O Si Si O Si O O O O Si O Si Si O O O O O O Si O O Hf O O O O O O O Hf O O Hf O O Hf Hf Hf Hf O O O O O Hf O O O O O Hf O Hf Hf Hf O Hf O Hf Hf O O O Hf O Hf Hf O O O O Hf O O O O O O Hf O O Hf O O Hf O O Hf Hf O O O Nd O Nd Nd In O In O O Nd Nd O O O O O Nd O O O", "tags": "10001100010110110101101110011001111100011100111000100111100001000000010011211212221112221112221121211221212112211211211221221222211222112112221111111111111111111111", "positions_angstrom": [[1.269, 3.59, 9.684], [8.499, 0.38, 6.288], [6.005, 5.307, 7.88], [9.253, 5.872, 6.823], [7.603, 4.84, 12.182], [7.157, 3.949, 9.682], [2.183, 1.842, 8.068], [8.112, 10.235, 7.731], [0.698, 2.908, 6.148], [6.896, 8.7, 9.069], [9.8, 2.844, 6.995], [1.562, 6.054, 10.252], [0.979, 2.101, 9.158], [5.594, 0.103, 7.261], [3.639, 2.927, 12.637], [9.158, 1.894, 12.176], [1.512, 9.627, 7.737], [8.236, 7.702, 9.295], [10.091, 1.973, 8.332], [9.952, 8.588, 11.712], [4.553, 3.728, 9.812], [7.318, 10.379, 5.276], [6.189, 0.636, 9.754], [7.503, 4.309, 13.698], [7.113, 0.1, 12.705], [7.854, 5.862, 5.99], [1.434, 7.113, 5.974], [10.257, 10.107, 12.243], [2.785, 8.325, 9.712], [1.994, 0.681, 5.708], [9.397, 4.352, 7.361], [4.742, 8.108, 14.687], [0.107, 1.149, 11.964], [2.106, 3.178, 13.107], [1.304, 4.383, 12.223], [4.121, 6.637, 15.076], [5.011, 2.874, 6.073], [5.503, 6.865, 5.772], [4.252, 7.87, 5.78], [7.608, 6.505, 10.203], [0.954, 7.944, 11.792], [0.8, 1.193, 10.479], [9.069, 6.907, 8.086], [4.816, 9.271, 5.064], [9.355, 8.518, 10.178], [3.376, 7.194, 12.01], [8.01, 4.984, 10.632], [2.5, 8.381, 8.129], [2.096, 2.129, 6.464], [8.59, 2.023, 6.265], [2.225, 7.373, 10.936], [5.71, 4.23, 5.492], [5.738, 3.947, 8.756], [0.763, 4.731, 10.692], [9.646, 4.825, 10.58], [7.951, 1.38, 13.185], [8.828, 4.45, 14.596], [1.685, 7.072, 7.593], [0.053, 6.23, 5.855], [9.991, 10.393, 5.982], [1.025, 9.971, 6.207], [6.462, 9.269, 18.857], [6.66, 10.376, 8.443], [6.28, 5.552, 6.279], [3.852, 8.416, 7.247], [5.303, 1.534, 5.191], [3.381, 3.003, 6.039], [5.571, 2.79, 7.617], [1.128, 8.597, 5.379], [1.155, 1.853, 12.991], [5.718, 0.02, 5.638], [2.946, 6.941, 5.288], [7.256, 1.885, 18.388], [8.059, 8.151, 17.998], [6.398, 9.175, 22.116], [2.244, 3.856, 14.582], [0.33, 6.582, 15.288], [6.396, 3.928, 22.117], [5.251, 2.518, 19.712], [8.148, 3.602, 23.928], [8.148, 8.853, 23.929], [4.646, 5.042, 22.41], [5.761, 8.125, 13.428], [1.289, 0.003, 20.245], [10.003, 0.596, 19.493], [9.897, 9.176, 22.112], [1.154, 1.16, 23.875], [8.146, 10.291, 22.402], [8.022, 1.088, 16.628], [3.366, 1.987, 19.9], [4.178, 10.291, 16.397], [9.9, 1.201, 21.921], [4.648, 1.16, 23.875], [2.894, 3.929, 22.118], [7.998, 6.985, 16.13], [0.316, 4.371, 17.26], [4.648, 10.29, 22.403], [4.484, 0.034, 20.327], [1.145, 3.6, 23.936], [8.14, 9.671, 16.67], [8.218, 0.199, 20.365], [6.397, 6.452, 21.926], [2.896, 7.706, 23.507], [5.907, 0.975, 16.122], [2.896, 2.453, 23.502], [6.476, 4.07, 18.807], [9.897, 2.455, 23.503], [8.193, 4.228, 17.608], [2.921, 9.325, 19.382], [1.142, 8.853, 23.93], [1.147, 5.04, 22.41], [10.148, 7.376, 19.98], [9.741, 9.098, 18.832], [2.899, 1.206, 21.915], [5.301, 4.295, 17.138], [9.742, 4.305, 19.08], [4.643, 3.6, 23.931], [6.065, 7.251, 20.04], [6.397, 0.639, 19.715], [9.9, 3.925, 22.116], [8.14, 1.163, 23.873], [0.713, 5.362, 20.173], [1.153, 6.412, 23.879], [1.146, 10.292, 22.402], [8.033, 4.637, 20.203], [2.902, 6.456, 21.923], [2.895, 9.18, 22.12], [9.896, 6.452, 21.926], [8.149, 6.412, 23.881], [1.568, 7.847, 19.677], [9.474, 5.517, 16.207], [6.395, 1.202, 21.917], [4.648, 8.85, 23.929], [6.398, 7.704, 23.507], [5.049, 5.274, 20.136], [3.262, 8.901, 17.524], [9.897, 7.708, 23.505], [4.208, 7.862, 19.922], [9.575, 6.502, 18.272], [6.395, 2.455, 23.5], [8.149, 5.042, 22.408], [4.647, 6.409, 23.885], [3.077, 0.816, 18.341], [2.639, 3.48, 18.885], [5.412, 9.151, 11.334], [7.0, 2.708, 13.496], [1.46, 2.393, 17.029], [4.797, 2.927, 15.049], [4.493, 2.012, 10.857], [3.208, 1.411, 15.758], [5.972, 6.12, 16.237], [8.556, 1.008, 14.664], [3.66, 9.307, 14.696], [7.832, 8.863, 14.41], [2.023, 6.328, 13.996], [9.898, 1.085, 17.462], [6.235, 4.898, 14.503], [0.002, 2.548, 19.46], [4.009, 0.23, 11.481], [8.996, 7.878, 12.751], [2.874, 5.861, 19.275], [6.534, 6.487, 18.272], [5.702, 8.461, 15.977], [8.081, 7.654, 20.127]]}, "structure_after_r2SCAN": {"cell_angstrom": [10.5, 10.5, 29.0], "elements": "O Si O Si O O O O O O Si O Si O O O O Si O Si O O O Si O O Si O O O O Si Si Si O O Si O Si O O O O O O O Si Si Si O Si O Si Si O Si O O O O Si O Si Si O O O O O O Si O O Hf O O O O O O O Hf O O Hf O O Hf Hf Hf Hf O O O O O Hf O O O O O Hf O Hf Hf Hf O Hf O Hf Hf O O O Hf O Hf Hf O O O O Hf O O O O O O Hf O O Hf O O Hf O O Hf Hf O O O Nd O Nd Nd In O In O O Nd Nd O O O O O Nd O O O", "tags": "10001100010110110101101110011001111100011100111000100111100001000000010011211212221112221112221121211221212112211211211221221222211222112112221111111111111111111111", "positions_angstrom": [[1.239, 3.339, 9.907], [8.499, 0.38, 6.288], [6.005, 5.307, 7.88], [9.253, 5.872, 6.823], [7.461, 4.701, 12.019], [7.209, 3.876, 9.54], [2.183, 1.842, 8.068], [8.112, 10.235, 7.731], [0.698, 2.908, 6.148], [6.887, 8.687, 9.055], [9.8, 2.844, 6.995], [1.54, 5.881, 10.031], [0.972, 1.947, 9.165], [5.594, 0.103, 7.261], [3.386, 2.806, 12.491], [8.99, 1.427, 11.76], [1.512, 9.627, 7.737], [8.222, 7.673, 9.296], [10.091, 1.973, 8.332], [9.975, 8.382, 11.718], [4.592, 3.725, 9.843], [7.318, 10.379, 5.276], [6.149, 0.625, 9.732], [7.249, 3.795, 13.324], [7.002, -0.41, 12.261], [7.854, 5.862, 5.99], [1.434, 7.113, 5.974], [10.406, 9.859, 12.262], [2.776, 8.237, 9.707], [1.994, 0.681, 5.708], [9.397, 4.352, 7.361], [4.534, 7.685, 14.196], [0.032, 0.884, 11.778], [1.879, 3.11, 12.989], [1.178, 4.452, 12.222], [4.066, 6.203, 14.722], [5.011, 2.874, 6.073], [5.503, 6.865, 5.772], [4.252, 7.87, 5.78], [7.568, 6.453, 10.143], [0.932, 7.621, 11.733], [0.781, 0.848, 10.322], [9.069, 6.907, 8.086], [4.816, 9.271, 5.064], [9.349, 8.442, 10.193], [3.357, 6.861, 11.855], [7.978, 4.92, 10.524], [2.5, 8.381, 8.129], [2.096, 2.129, 6.464], [8.59, 2.023, 6.265], [2.21, 7.138, 10.824], [5.71, 4.23, 5.492], [5.738, 3.947, 8.756], [0.705, 4.65, 10.645], [9.608, 4.782, 10.484], [7.733, 0.95, 12.704], [8.544, 3.858, 14.268], [1.685, 7.072, 7.593], [0.053, 6.23, 5.855], [9.991, 10.393, 5.982], [1.025, 9.971, 6.207], [5.961, 8.731, 18.41], [6.66, 10.376, 8.443], [6.28, 5.552, 6.279], [3.852, 8.416, 7.247], [5.303, 1.534, 5.191], [3.381, 3.003, 6.039], [5.571, 2.79, 7.617], [1.128, 8.597, 5.379], [0.864, 1.854, 12.775], [5.718, 0.02, 5.638], [2.946, 6.941, 5.288], [6.854, 1.418, 18.036], [7.598, 7.733, 17.538], [5.914, 8.606, 21.6], [2.036, 3.634, 14.516], [0.065, 6.175, 15.095], [5.912, 3.36, 21.601], [4.744, 1.95, 19.217], [7.664, 3.033, 23.412], [7.664, 8.285, 23.413], [4.162, 4.474, 21.895], [5.62, 7.751, 13.002], [0.788, -0.599, 19.765], [9.543, 0.078, 19.012], [9.413, 8.608, 21.596], [0.67, 0.591, 23.36], [7.662, 9.722, 21.886], [7.599, 0.784, 16.212], [2.836, 1.484, 19.409], [3.75, 9.797, 15.801], [9.416, 0.633, 21.405], [4.164, 0.591, 23.359], [2.41, 3.361, 21.602], [7.598, 6.58, 15.644], [-0.142, 3.835, 16.844], [4.164, 9.721, 21.887], [3.974, -0.506, 19.802], [0.661, 3.031, 23.42], [7.674, 9.358, 16.316], [7.743, -0.353, 19.855], [5.913, 5.884, 21.41], [2.412, 7.137, 22.991], [5.473, 0.673, 15.708], [2.412, 1.884, 22.987], [6.015, 3.48, 18.399], [9.413, 1.887, 22.988], [7.723, 3.679, 17.136], [2.431, 8.792, 18.828], [0.659, 8.284, 23.414], [0.663, 4.472, 21.894], [9.689, 6.842, 19.477], [9.308, 8.582, 18.331], [2.416, 0.638, 21.399], [4.864, 3.771, 16.739], [9.306, 3.722, 18.617], [4.159, 3.031, 23.415], [5.6, 6.749, 19.538], [5.905, 0.104, 19.246], [9.416, 3.356, 21.6], [7.656, 0.594, 23.357], [0.258, 4.813, 19.692], [0.669, 5.844, 23.363], [0.662, 9.724, 21.886], [7.575, 4.078, 19.727], [2.418, 5.887, 21.407], [2.412, 8.612, 21.605], [9.413, 5.883, 21.41], [7.665, 5.843, 23.365], [1.105, 7.286, 19.06], [9.15, 5.085, 15.804], [5.911, 0.634, 21.401], [4.164, 8.281, 23.413], [5.914, 7.135, 22.992], [4.583, 4.728, 19.645], [2.828, 8.474, 16.956], [9.413, 7.14, 22.989], [3.727, 7.323, 19.361], [9.086, 5.962, 17.812], [5.911, 1.886, 22.985], [7.665, 4.473, 21.892], [4.163, 5.841, 23.369], [2.443, 0.34, 17.88], [2.247, 3.006, 18.345], [5.24, 8.979, 11.076], [6.744, 2.275, 12.782], [1.057, 1.906, 16.579], [4.358, 2.516, 14.775], [4.51, 1.958, 10.833], [2.738, 0.904, 15.219], [5.737, 5.472, 15.81], [8.178, 0.648, 14.254], [3.183, 8.609, 14.148], [7.513, 8.566, 14.106], [1.855, 6.262, 13.876], [9.489, 0.684, 17.0], [5.944, 4.229, 14.153], [-0.333, 2.011, 19.041], [3.96, 0.165, 11.401], [9.034, 7.648, 12.74], [2.414, 5.324, 18.874], [6.108, 6.032, 17.783], [5.337, 8.415, 15.424], [7.626, 7.167, 19.643]]}, "notes_on_the_results": {"known_limit": "Where our DFT code holds a lanthanide's 4f shell in the core, it uses pslibrary's PAW files with an added f projector. That projector was set by agreement with VASP, so a repeat in VASP isn't wholly independent. "}, "run_times": ["melt and quench of 2 cells with the learned potential PET-MAD, 64 runs (164 atoms): 2,383 to 6,488 s each on 4 vCPUs (AMD EPYC, Intel Xeon).", "r²SCAN relaxation in our DFT code, 128 runs (164 atoms): 178 to 1,226 s each on 16 vCPUs (AMD EPYC, Intel Xeon).", "HSE06 single point in our DFT code, 4 runs (164 atoms): 500 to 1,017 s each on 16 vCPUs (AMD EPYC, Intel Xeon)."]}